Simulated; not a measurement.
{"formula": "Ni2RhPt3", "space_group": "P4/mmm", "property": "Bader charges", "method": {"name": "r²SCAN, with Bader's analysis of the density", "program": "our DFT code", "known_error": "In our tests on over 100 crystals, our DFT code's and VASP's mean charges of an element differed by 0.01 e in the median, and by about 0.3 e at most, in perchlorates, where our DFT code's match a calculation with all the electrons."}, "notes": ["Sites are numbered by element in the order of the structure's list, and are given only where an element's atoms differ by 0.05 e or more.", "A Bader charge is not an oxidation state: in a salt it's usually smaller, and in an alloy it also counts how the atoms share the space.", "Our own script averages the atoms' charges, and gives any maximum of the density on a bond between two like atoms of a non-metal or metalloid to those atoms.", "Electrons between the atoms, as in an electride, count as an atom's unless the density has a maximum there.", "The values leave out spin–orbit coupling.", "The remaining notes are on the crystal's structure and ground state.", "The magnetic orders were compared without spin–orbit coupling, which is strong on Rh, and can change which is lowest.", "r²SCAN can give a metal moments that are too large, or that the real one lacks, and can choose the wrong order."], "values": {"mean_charges_e": {"Ni": 0.44, "Rh": 0.2, "Pt": -0.36}, "charges_of_unlike_sites_e": {"Pt1": -0.43, "Pt2": -0.32}, "mean_basin_volumes_Å3": {"Ni": 9.9, "Rh": 13.6, "Pt": 16.2}}, "structure": {"cell": {"a": 2.714, "c": 11.114}, "sites": [["Ni", "2g", 0, 0, 0.3393], ["Rh", "1a", 0, 0, 0], ["Pt", "1d", 0.5, 0.5, 0.5], ["Pt", "2h", 0.5, 0.5, 0.1789]], "relaxed_in": "r²SCAN", "starting_structure": "a calculated one from the Alexandria database"}, "ground_state": {"method": "r²SCAN", "program": "our DFT code", "energy_above_hull_meV_per_atom": 11, "magnetic_order": "ferromagnetic"}, "run_times": {"this_property": ["Our DFT code, r²SCAN single point with Bader charges (6 atoms, 1,350 k-points, spin-polarised): 86 s on 4 vCPUs (AMD EPYC)."]}}